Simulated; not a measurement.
{"material": "amorphous SiO₂/largely crystalline HfO₂ with an oxide layer of 50% Ac and 50% Ce, at 3.6×10¹⁴ cations/cm²", "family": "thinner and thicker dipole layers between amorphous silica and largely crystalline hafnia", "design": {"dopant": "Ce", "codopant": "Ac", "share": 50, "cations": 4}, "added_cations_1e14_per_cm2": {"Ac": 1.81, "Ce": 1.81}, "method": "Learned potentials made this structure. NEP89 quenched the two films, and PET-MAD relaxed them, and then, with every mass set to 25 u, melted the middle of the stack at 5000 K, held it at 3200 K for 4.5 ps, cooled it to 1400 K in 9 ps and then to 100 K, and relaxed it. r²SCAN at 500 eV (PAW, Γ point, dipole correction) then relaxed it for up to 12 steps, towards 0.12 eV/Å. Atoms tagged 0 stayed where the potentials put them, and those tagged 2 moved as one body. The undoped stacks' and crystalline oxides' values were calculated beforehand in the DFT code, with the same PAW files. A threshold shift is the vacuum step of a blank, which is the same stack with a layer of HfO₂, less this stack's. The blank's layer has as many cations as this one. What HSE06 adds to the blank is taken from a blank with eight. No cell was tested for whether bonds still join the silica to the hafnia.", "check_against_measurements": "At this dose the method failed its check. With La, Al and Y, mean shifts from the blank were 0.165 V off, where predicting no shift gives 0.166, though the three came out in the measured order. From the stack with no layer, which wasn't the check's zero, they were 0.05 V off. The measured values were interpolated or scaled from other doses, and the other elements and quantities are unchecked at this one. No measured shift was compared for Ac. No measured shift was compared for Ce.", "limits": "There is no silicon channel, gate metal or fixed charge, and the layer was put at the interface by hand. The potentials have no explicit long-range electrostatics. PET-MAD's energies favour large dipoles more than r²SCAN's do, so it probably exaggerates differences between layers. The slab's free faces can set its gap. The melt's height is fixed by an assumed volume for each oxide, which the added thickness mostly repeats.", "note": "This is one small glass. Its step scatters from glass to glass by 0.6 to 1.2 V, depending on the layer, so only the mean of many is a prediction. A state's shares are as the DFT code divides it among the atoms, and another division would give other shares.", "zero_of_the_shifts": "The blank only adds HfO₂ to HfO₂, which should shift nothing, yet its vacuum step lies 0.21 ± 0.05 V from that of the stack with no layer, for an unknown cause. So the zero of these shifts is unsure by about that much, and those from the blank were mostly more negative than the measured ones.", "threshold_shift_of_all_cells_V": {"mean": -0.385, "standard_error": 0.079, "cells": 124, "mean_from_the_stack_with_no_layer": -0.179}, "left_out_of_the_mean_because": "the gap was under 0.2 eV", "r2SCAN": {"vacuum_step_hafnia_less_silica_eV": -0.732, "slab_gap_eV": 0.063, "highest_filled_state_shares": {"Si": 0.0, "O": 0.94, "Hf": 0.04, "Ac": 0.02, "Ce": 0.0}, "lowest_empty_state_shares": {"Si": 0.0, "O": 0.03, "Hf": 0.0, "Ac": 0.0, "Ce": 0.96}, "threshold_shift_V": -1.131, "largest_force_left_eV_per_angstrom": 0.03, "dopants": {"Ac": {"effective_coordination_number": 5.48, "oxygen_bond_angstrom": 2.508, "share_of_its_oxygens_on_Si": 0.2, "share_of_its_oxygens_on_Hf": 0.8}, "Ce": {"effective_coordination_number": 3.35, "oxygen_bond_angstrom": 2.12, "share_of_its_oxygens_on_Si": 0.86, "share_of_its_oxygens_on_Hf": 0.29}}, "Si_O_Si_bridges": 40, "oxygens_on_one_Si": 16, "O_O_bonds": 0}, "structure_from_the_learned_potentials": {"cell_angstrom": [10.5, 10.5, 28.0], "elements": "Si O Si O O O O O O Si O O O O Si Si O Si O Si O O O O Si O Si Si O O Si O O Si Si Si O O O Si O Si O O O Si Si Si Si O O O O O O O O O O O Si Si O O Si O O Si O O O O Hf O O O O O O O O O O O Hf Hf Hf O Hf O O O O O Hf Hf O O Hf O Hf O O O Hf O O O O Hf Hf O O Hf O O O O Hf Hf O O Hf Hf O O Hf O O Hf O O O Hf Hf O O O Hf O Hf O Hf O O O O Ac Ac O O O O Ce Ce", "tags": "11101010110010101110000110000110000010011010110111100110111000100001110011112122211211121222111221212222121122212221211121121112211112211221222211111111111", "positions_angstrom": [[4.842, 10.433, 12.788], [1.762, 2.567, 10.52], [2.963, 10.251, 15.967], [9.895, 1.526, 6.144], [4.232, 1.043, 11.704], [2.95, 8.216, 5.422], [7.091, 1.19, 16.229], [3.954, 6.67, 8.847], [1.133, 1.927, 13.004], [0.946, 3.121, 11.855], [7.539, 0.433, 5.375], [5.524, 9.154, 5.347], [1.375, 7.185, 11.81], [8.316, 4.594, 7.787], [6.754, 8.995, 10.794], [4.426, 3.384, 8.67], [7.731, 5.885, 12.727], [7.249, 4.35, 9.001], [0.115, 0.687, 10.318], [0.412, 2.685, 6.687], [1.203, 8.597, 7.333], [1.874, 0.763, 8.311], [1.94, 2.366, 6.27], [7.25, 5.612, 10.023], [8.092, 6.278, 11.244], [10.326, 4.081, 6.122], [7.068, 9.426, 5.817], [8.041, 10.284, 8.417], [0.317, 2.795, 8.316], [5.618, 8.406, 9.847], [1.449, 6.049, 13.073], [9.375, 7.399, 7.367], [2.1, 6.208, 6.916], [9.219, 7.242, 5.75], [4.06, 9.236, 6.076], [2.875, 1.327, 7.121], [2.865, 6.059, 13.862], [3.12, 4.274, 8.341], [8.546, 5.795, 5.425], [1.254, 1.852, 14.65], [3.696, 8.89, 15.558], [1.636, 7.568, 6.143], [7.869, 7.912, 11.118], [5.764, 4.244, 8.316], [7.617, 3.026, 9.847], [4.798, 2.602, 11.739], [8.265, 1.59, 6.252], [4.215, 8.248, 9.083], [0.52, 6.773, 10.457], [4.6, 3.084, 10.231], [7.57, 10.211, 9.967], [0.289, 7.352, 5.217], [3.415, 0.221, 6.078], [9.676, 6.034, 10.884], [3.049, 8.971, 9.942], [9.588, 9.929, 8.081], [2.061, 9.95, 17.325], [3.979, 3.495, 12.772], [6.149, 9.716, 12.095], [7.849, 1.303, 7.831], [10.303, 8.498, 8.131], [2.657, 5.803, 8.391], [1.441, 5.918, 9.455], [7.112, 9.356, 7.449], [8.732, 4.411, 6.244], [4.313, 8.902, 7.628], [8.168, 8.371, 5.216], [0.944, 1.696, 9.357], [3.552, 9.439, 12.798], [0.124, 8.165, 9.692], [4.19, 2.051, 7.767], [7.878, 3.098, 5.751], [2.552, 1.337, 18.53], [2.186, 3.1, 15.07], [6.318, 2.562, 12.316], [5.991, 9.026, 17.256], [0.741, 4.166, 22.783], [4.154, 0.304, 19.161], [4.242, 4.166, 22.784], [0.742, 9.415, 22.784], [9.494, 1.757, 20.774], [4.246, 5.149, 19.012], [0.18, 6.268, 13.99], [7.742, 9.414, 22.783], [6.824, 2.116, 14.444], [6.454, 7.581, 18.768], [5.739, 0.463, 17.529], [4.243, 9.415, 22.784], [2.255, 8.6, 18.95], [5.993, 9.732, 20.964], [5.991, 1.759, 20.774], [9.493, 9.732, 20.963], [5.543, 2.554, 18.253], [2.189, 3.162, 17.962], [9.266, 3.346, 16.521], [2.491, 8.264, 22.354], [4.239, 6.974, 22.721], [0.707, 5.594, 19.172], [9.493, 3.015, 22.356], [5.306, 0.69, 14.108], [4.243, 5.6, 21.254], [7.744, 4.165, 22.784], [7.745, 6.973, 22.724], [4.244, 1.725, 22.731], [9.553, 6.753, 18.437], [2.492, 4.484, 20.965], [0.36, 8.302, 18.907], [9.838, 5.175, 16.899], [9.493, 4.479, 20.961], [5.993, 3.014, 22.357], [9.493, 8.264, 22.355], [7.341, 0.598, 18.976], [0.742, 6.973, 22.728], [4.244, 0.353, 21.258], [2.487, 7.01, 20.77], [3.88, 0.928, 16.651], [0.743, 1.724, 22.73], [7.437, 3.943, 17.502], [4.188, 7.406, 16.785], [2.405, 5.093, 18.244], [2.494, 1.762, 20.776], [8.286, 1.256, 13.357], [7.453, 2.607, 19.033], [2.492, 3.016, 22.358], [2.313, 7.096, 17.546], [0.922, 0.427, 19.199], [3.59, 4.299, 14.515], [5.994, 4.482, 20.966], [5.993, 7.008, 20.772], [5.461, 4.348, 17.284], [3.678, 5.288, 16.443], [7.748, 5.932, 19.149], [5.988, 6.388, 17.066], [7.744, 0.35, 21.256], [0.742, 5.602, 21.254], [9.229, 7.799, 16.725], [4.282, 8.003, 18.714], [7.742, 1.723, 22.726], [0.744, 0.352, 21.257], [1.982, 0.387, 14.844], [7.745, 5.599, 21.254], [9.496, 7.007, 20.772], [5.992, 8.265, 22.354], [2.494, 9.736, 20.967], [9.882, 3.217, 11.546], [5.382, 3.649, 15.351], [8.135, 8.475, 18.957], [8.592, 6.258, 14.9], [9.448, 10.094, 17.746], [10.459, 1.895, 15.603], [8.154, 3.674, 14.908], [9.175, 2.186, 18.131], [1.458, 4.568, 12.337], [8.351, 1.798, 11.388], [2.02, 9.934, 11.45]]}, "structure_after_r2SCAN": {"cell_angstrom": [10.5, 10.5, 28.0], "elements": "Si O Si O O O O O O Si O O O O Si Si O Si O Si O O O O Si O Si Si O O Si O O Si Si Si O O O Si O Si O O O Si Si Si Si O O O O O O O O O O O Si Si O O Si O O Si O O O O Hf O O O O O O O O O O O Hf Hf Hf O Hf O O O O O Hf Hf O O Hf O Hf O O O Hf O O O O Hf Hf O O Hf O O O O Hf Hf O O Hf Hf O O Hf O O Hf O O O Hf Hf O O O Hf O Hf O Hf O O O O Ac Ac O O O O Ce Ce", "tags": "11101010110010101110000110000110000010011010110111100110111000100001110011112122211211121222111221212222121122212221211121121112211112211221222211111111111", "positions_angstrom": [[4.758, 10.305, 12.726], [1.775, 2.563, 10.505], [2.887, 10.025, 15.864], [9.895, 1.526, 6.144], [4.12, 0.91, 11.64], [2.95, 8.216, 5.422], [6.972, 0.909, 16.152], [3.954, 6.67, 8.847], [1.108, 1.802, 12.924], [0.928, 3.065, 11.844], [7.539, 0.433, 5.375], [5.524, 9.154, 5.347], [1.388, 7.138, 11.788], [8.316, 4.594, 7.787], [6.757, 8.966, 10.767], [4.426, 3.384, 8.67], [7.671, 5.806, 12.637], [7.242, 4.37, 8.99], [0.248, 0.595, 10.305], [0.412, 2.685, 6.687], [1.203, 8.597, 7.333], [1.874, 0.763, 8.311], [1.94, 2.366, 6.27], [7.24, 5.675, 9.944], [8.084, 6.27, 11.196], [10.326, 4.081, 6.122], [7.068, 9.426, 5.817], [8.041, 10.284, 8.417], [0.317, 2.795, 8.316], [5.628, 8.387, 9.812], [1.446, 6.007, 13.072], [9.375, 7.399, 7.367], [2.1, 6.208, 6.916], [9.219, 7.242, 5.75], [4.06, 9.236, 6.076], [2.875, 1.327, 7.121], [2.874, 5.952, 13.838], [3.12, 4.274, 8.341], [8.546, 5.795, 5.425], [1.222, 1.685, 14.579], [3.611, 8.665, 15.442], [1.636, 7.568, 6.143], [7.898, 7.915, 11.093], [5.764, 4.244, 8.316], [7.562, 3.06, 9.866], [4.696, 2.482, 11.707], [8.265, 1.59, 6.252], [4.217, 8.242, 9.072], [0.516, 6.751, 10.446], [4.59, 3.0, 10.207], [7.562, 10.203, 9.963], [0.289, 7.352, 5.217], [3.415, 0.221, 6.078], [9.665, 6.012, 10.836], [3.04, 8.976, 9.919], [9.588, 9.929, 8.081], [1.969, 9.702, 17.198], [3.825, 3.353, 12.7], [6.092, 9.635, 12.061], [7.849, 1.303, 7.831], [10.303, 8.498, 8.131], [2.657, 5.803, 8.391], [1.433, 5.906, 9.437], [7.112, 9.356, 7.449], [8.732, 4.411, 6.244], [4.313, 8.902, 7.628], [8.168, 8.371, 5.216], [0.976, 1.705, 9.343], [3.466, 9.297, 12.684], [0.137, 8.164, 9.695], [4.19, 2.051, 7.767], [7.878, 3.098, 5.751], [2.488, 1.072, 18.458], [2.137, 2.935, 15.011], [6.195, 2.413, 12.318], [5.832, 8.721, 17.167], [0.672, 3.835, 22.706], [4.062, -0.022, 19.075], [4.174, 3.835, 22.706], [0.673, 9.084, 22.707], [9.425, 1.426, 20.697], [4.192, 4.854, 18.944], [0.18, 6.29, 13.964], [7.673, 9.083, 22.706], [6.71, 1.918, 14.452], [6.37, 7.257, 18.706], [5.635, 0.162, 17.476], [4.175, 9.083, 22.706], [2.184, 8.364, 18.856], [5.924, 9.401, 20.887], [5.922, 1.428, 20.697], [9.425, 9.4, 20.886], [5.451, 2.253, 18.186], [2.147, 2.907, 17.908], [9.181, 3.081, 16.477], [2.423, 7.933, 22.277], [4.17, 6.643, 22.644], [0.641, 5.292, 19.098], [9.424, 2.684, 22.279], [5.154, 0.523, 14.071], [4.174, 5.268, 21.176], [7.676, 3.834, 22.707], [7.676, 6.642, 22.647], [4.175, 1.394, 22.654], [9.486, 6.456, 18.403], [2.423, 4.152, 20.888], [0.306, 7.997, 18.854], [9.778, 4.885, 16.849], [9.424, 4.148, 20.884], [5.924, 2.683, 22.28], [9.424, 7.932, 22.278], [7.236, 0.286, 18.875], [0.674, 6.642, 22.651], [4.175, 0.021, 21.181], [2.418, 6.679, 20.693], [3.801, 0.685, 16.58], [0.674, 1.393, 22.652], [7.35, 3.636, 17.443], [4.132, 7.189, 16.693], [2.346, 4.849, 18.173], [2.426, 1.431, 20.698], [8.172, 1.075, 13.297], [7.368, 2.293, 18.968], [2.424, 2.685, 22.281], [2.258, 6.852, 17.453], [0.891, 0.099, 19.124], [3.529, 4.146, 14.474], [5.925, 4.151, 20.888], [5.925, 6.676, 20.695], [5.382, 4.072, 17.234], [3.611, 5.035, 16.395], [7.664, 5.611, 19.077], [5.918, 6.104, 16.984], [7.675, 0.018, 21.179], [0.673, 5.27, 21.177], [9.156, 7.507, 16.71], [4.2, 7.702, 18.653], [7.674, 1.392, 22.649], [0.675, 0.021, 21.18], [1.952, 0.214, 14.717], [7.676, 5.268, 21.177], [9.427, 6.676, 20.695], [5.924, 7.933, 22.277], [2.425, 9.404, 20.889], [9.877, 3.129, 11.49], [5.298, 3.41, 15.27], [8.031, 8.174, 18.91], [8.553, 6.04, 14.872], [9.383, 9.8, 17.716], [10.406, 1.711, 15.489], [8.077, 3.425, 14.852], [9.093, 1.899, 18.07], [1.391, 4.514, 12.354], [8.249, 1.801, 11.412], [1.961, 9.918, 11.399]]}, "run_times": ["melt and quench of 2 cells with the learned potential PET-MAD, 64 runs (155 atoms): 1,849 to 4,348 s each on 4 vCPUs (AMD EPYC, Intel Xeon).", "r²SCAN relaxation, 128 runs (155 atoms): 403 to 8,822 s each on 16 vCPUs (AMD EPYC, Intel Xeon).", "HSE06 single point, 4 runs (155 atoms): 722 to 1,228 s each on 16 vCPUs (AMD EPYC, Intel Xeon)."]}